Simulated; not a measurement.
{"subject": "Diffusion of one Au adatom at a B step (with a triangular microfacet) of Ir(111)", "series": ["Adatoms at a B step (with a triangular microfacet) of Ir(111), in which the adatom changes", "Au adatoms at a B step (with a triangular microfacet) of metals' close-packed faces, in which the substrate's metal changes"], "substrate": "The cell has Ir₉₆ and one adatom, in 10.84 × 12.72 Å at 90°, and is 24.9 Å high. It was cut from the fcc crystal (a = 3.834 Å in r²SCAN+rVV10), with close-packed rows along x, and its lowest 48 atoms are held. The slab is the vicinal (3 3 2) face, whose straight steps have no kinks and lie only five or six rows apart. The clean slab was relaxed in each semilocal method, also from one random shake, which found nothing lower by over 0.02 eV. No other reconstruction was tried, whatever the real face does.", "method": {"r²SCAN+rVV10": "Plane-wave PAW in the DFT code, with a cutoff of 570 eV (the middle of a smooth one), 3 × 3 k-points centred on Γ, Gaussian smearing of 0.15 eV extrapolated to zero, and a dipole correction. Sites and saddles were run without spin, unless a test of each found a lower magnetic state. Each site and saddle is converged to 0.03 eV/Å on DFT's own forces, and each saddle's DFT curvature along its path is negative or nearly zero, unless a doubt says otherwise. Forces had an SCF tolerance of 1e-6 eV an atom, which is looser than the default. Each energy had the default, and the program's search for lower electronic states.", "PBEsol": "Converged in the same way at its own lattice constant (-0.1%), with a cutoff of 420 eV. r²SCAN+rVV10's points didn't give its barriers, so it had a search of its own, from those paths.", "RPBE": "Converged in the same way at its own lattice constant (+1.4%), with a cutoff of 420 eV. r²SCAN+rVV10's points didn't give its barriers, so it had a search of its own, from those paths.", "search": "The learned potential PET-MAD-S v1.6.0, corrected to this case's 31 r²SCAN+rVV10 points, proposed the structures. From 19 unlike places it found 8 sites and traced 5 paths between sites, and 3 exchanges with one surface atom, of which DFT followed the lowest if it came within about 0.6 eV of the hops. Every energy here is DFT's, but which sites a saddle joins, and the stability of each point in other directions, rest on that corrected potential. An exchange that DFT didn't follow can still end far below the adatom's lowest site.", "left_out": "The energies have no zero-point or thermal part, and no spin–orbit coupling. The cell is neutral, and the surface has no defects but those named."}, "known_errors": ["Against 5 measured barriers along steps, r²SCAN+rVV10's median error is 35% (0.27 eV), and against 10 measured Ehrlich–Schwoebel barriers it is 0.15 eV (120% of their mean size), with 0.68 eV the worst. PBEsol's are 39% and 136%, and RPBE's 30% and 98%. Always guessing the median measured value would err by 18% and 0.05 eV (44%), so both miss our marks. It was noticed afterwards that one measured descent probably counts from a trap at the step's brink. Counted so, r²SCAN+rVV10's median error falls to 0.10 eV (85%), which still misses. Real steps have kinks, at which descent can be easier. On flat faces, mostly of metals, r²SCAN+rVV10's barriers have a median error of 26% against 87 measurements, which misses our mark of 20%.", "Against 26 measured adsorption energies of metal atoms, nearly all on metals, r²SCAN+rVV10's median error is 26% (0.53 eV; always guessing the measured median gives 15%), and it binds too strongly in 21. That misses our mark of 10%.", "A harder search from other starts, begun on another potential, was made for 7 random cases of this sort (1 slower one had not ended, and may do worse). It changed none of 27 barriers by over 0.03 eV, and 1 more had a value in only one of the searches. Rearranged structures are only met by chance, and it met one over 0.1 eV below the usual search's lowest in none of those cases.", "In 4 random cases at steps, one more layer with a finer k-mesh and more vacuum changed barriers by a mean of 0.02 eV (4% of their mean size) and at most 0.05 eV, and adsorption energies by a mean of 0.01 eV (1% or less of their mean size) and at most 0.01 eV. It changed one case's Ehrlich–Schwoebel barriers by more, from +0.09 to -0.06 eV by a hop, and from -0.07 to -0.16 by exchange. Wider terraces weren't tried. "], "meanings": "An adsorption energy is from the clean slab and the free atom, and is negative where the atom binds. The terrace's hop runs along the step, between the first and second rows behind the edge's own. A barrier for descending counts from the lowest site at the brink, or from the terrace's if the brink has none. An Ehrlich–Schwoebel barrier is the descent's saddle less that of the terrace's hop. In an exchange the adatom takes the place of an atom of the edge, and pushes it out to the step's foot. Exchange on the terrace and along the foot isn't covered, though on some (100) faces it is the terrace's easier move.", "doubts": ["Some of these results are doubtful; see the notes after them."], "energies_eV": {"barrier for hopping on the terrace": {"r²SCAN+rVV10": 0.172, "PBEsol": 0.177, "RPBE": 0.136}, "barrier for hopping along the step's foot": {"r²SCAN+rVV10": 0.475, "PBEsol": 0.547, "RPBE": 0.354}, "barrier for descending by a hop": {"r²SCAN+rVV10": 0.269, "PBEsol": 0.269, "RPBE": 0.189}, "Ehrlich–Schwoebel barrier, by a hop": {"r²SCAN+rVV10": -0.022, "PBEsol": -0.07, "RPBE": -0.115}, "energy at the step's foot, from the terrace": {"r²SCAN+rVV10": -0.671, "PBEsol": -0.719, "RPBE": -0.421}, "adsorption energy at the step's foot": {"r²SCAN+rVV10": -4.118, "PBEsol": -4.067, "RPBE": -2.843}}, "agreement_between_methods": ["The barrier for hopping along the step's foot spans 0.193 eV among these 3 methods, or 42% of their mean size.", "The adsorption energy at the step's foot spans 1.275 eV among these 3 methods, or 35% of their mean size.", "They agree on the sign of each energy that more than one of them gives."], "rates_per_second": {"about": "At 25, 100, 250 and 400 °C, for crossing one copy of that saddle from the site that its barrier counts from, by transition-state theory with no tunnelling or recrossing. Every method takes r²SCAN+rVV10's prefactors, which treat the adatom alone, on a held slab, as a quantum harmonic oscillator. The prefactors haven't been checked against measurements, and an error of 0.1 eV in a barrier changes a rate 49-fold at 25 °C and 5.6-fold at 400 °C.", "hopping on the terrace": {"prefactor": "1.2e12, 1.2e12, 1.2e12, 1.2e12 (from vibrations of 1.5, 1.6 and 3.8 THz at the site, and 1.9 and 3.8 THz across the saddle)", "note": "The barrier is under 3 kT from 400 °C in r²SCAN+rVV10 and RPBE. The motion is then no longer by separate hops, and the rate is only a scale.", "r²SCAN+rVV10": "1.5e9, 5.8e9, 2.7e10, 6.3e10", "PBEsol": "1.2e9, 4.9e9, 2.4e10, 5.7e10", "RPBE": "6.1e9, 1.8e10, 6.0e10, 1.2e11", "fastest_over_slowest": "4.9, 3.6, 2.5, 2"}, "hopping along the step's foot": {"prefactor": "1.5e12, 1.5e12, 1.5e12, 1.5e12 (from vibrations of 1.6, 2.6 and 3.3 THz at the site, and 2.8 and 3.2 THz across the saddle)", "r²SCAN+rVV10": "1.4e4, 5.7e5, 3.9e7, 4.1e8", "PBEsol": "8.3e2, 6.0e4, 7.9e6, 1.2e8", "RPBE": "1.5e6, 2.4e7, 5.7e8, 3.3e9", "fastest_over_slowest": "1.8e3, 4.0e2, 72, 28"}, "descending by a hop": {"prefactor": "1.2e12, 1.2e12, 1.2e12, 1.2e12 (from vibrations of 1.5, 1.6 and 3.8 THz at the site, and 1.9 and 3.8 THz across the saddle)", "r²SCAN+rVV10": "3.5e7, 2.8e8, 3.1e9, 1.2e10", "PBEsol": "3.5e7, 2.8e8, 3.1e9, 1.2e10", "RPBE": "7.8e8, 3.4e9, 1.8e10, 4.7e10", "fastest_over_slowest": "23, 12, 5.9, 4"}}, "sites_and_saddles_in_r²SCAN+rVV10": {"terrace site": {"nearest_neighbours_A": "2 Ir at 2.67, 1 Ir at 2.68", "distance_beyond_the_edge's_row_A": -2.97, "height_over_the_edge's_row_A": 2.2, "most_displaced_atom_of_the_slab": "Ir, by 0.04 Å", "adatom's_Bader_charge_e": -0.07, "adatom's_Hirshfeld_moment_muB": 0.0, "change_in_the_work_function_eV": -0.34, "atoms_around_the_adatom_A": "Au 0.00 0.00 0.00; Ir -1.39 1.10 -2.00; Ir 1.39 1.11 -2.00; Ir 0.00 -1.22 -2.39; Ir 0.00 3.33 -1.65; Ir 2.73 -1.20 -2.40; Ir -2.73 -1.20 -2.40"}, "saddle on the terrace": {"energy_over_the_terrace_site_eV": 0.172, "nearest_neighbours_A": "1 Ir at 2.61, 1 Ir at 2.62", "distance_beyond_the_edge's_row_A": -3.43, "height_over_the_edge's_row_A": 2.26, "most_displaced_atom_of_the_slab": "Ir, by 0.04 Å", "adatom's_Bader_charge_e": -0.07, "adatom's_Hirshfeld_moment_muB": 0.0, "change_in_the_work_function_eV": -0.32, "adatom's_rough_share_of_the_motion_along_the_path": 0.99, "atoms_around_the_adatom_A": "Au 0.00 0.00 0.00; Ir 0.76 -0.75 -2.38; Ir -0.63 1.58 -1.98; Ir -1.97 -0.73 -2.36; Ir 2.12 1.56 -1.97; Ir -0.61 -3.06 -2.78; Ir -3.34 1.55 -1.98; Ir 0.75 3.79 -1.62"}, "site at the brink": {"energy_over_the_terrace_site_eV": -0.119, "nearest_neighbours_A": "2 Ir at 2.67, 1 Ir at 2.69", "distance_beyond_the_edge's_row_A": -0.64, "height_over_the_edge's_row_A": 2.18, "most_displaced_atom_of_the_slab": "Ir, by 0.06 Å", "adatom's_Bader_charge_e": -0.11, "adatom's_Hirshfeld_moment_muB": 0.0, "change_in_the_work_function_eV": -0.3, "atoms_around_the_adatom_A": "Au 0.00 0.00 0.00; Ir 1.39 1.05 -2.02; Ir -1.40 1.05 -2.02; Ir 0.00 -1.24 -2.39; Ir 2.72 -1.22 -2.40; Ir -2.72 -1.22 -2.40"}, "saddle of the descent by a hop": {"energy_over_the_terrace_site_eV": 0.149, "nearest_neighbours_A": "2 Ir at 2.59", "distance_beyond_the_edge's_row_A": 0.99, "height_over_the_edge's_row_A": 2.0, "most_displaced_atom_of_the_slab": "Ir, by 0.06 Å", "adatom's_Bader_charge_e": -0.13, "adatom's_Hirshfeld_moment_muB": 0.0, "change_in_the_work_function_eV": -0.18, "adatom's_rough_share_of_the_motion_along_the_path": 1.0, "atoms_around_the_adatom_A": "Au 0.00 0.00 0.00; Ir 1.39 -0.60 -2.10; Ir -1.39 -0.60 -2.10; Ir 0.00 -2.84 -2.50; Ir 0.00 0.69 -3.99; Ir 4.07 -0.62 -2.14; Ir -4.08 -0.62 -2.14; Ir 2.71 -2.85 -2.50; Ir -2.71 -2.85 -2.50"}, "site at the step's foot": {"energy_over_the_terrace_site_eV": -0.671, "nearest_neighbours_A": "1 Ir at 2.71, 2 Ir at 2.76, 2 Ir at 2.78", "distance_beyond_the_edge's_row_A": 2.42, "height_over_the_edge's_row_A": 0.11, "most_displaced_atom_of_the_slab": "Ir, by 0.12 Å", "adatom's_Bader_charge_e": -0.12, "adatom's_Hirshfeld_moment_muB": 0.0, "change_in_the_work_function_eV": -0.02, "atoms_around_the_adatom_A": "Au 0.00 0.00 0.00; Ir 0.00 -1.09 -2.48; Ir 1.37 -2.35 -0.51; Ir -1.37 -2.35 -0.51; Ir -1.37 1.27 -2.06; Ir 1.37 1.27 -2.06; Ir 2.72 -1.04 -2.39; Ir -2.72 -1.04 -2.39; Ir 0.00 3.55 -1.67"}, "saddle along the step's foot": {"energy_over_the_terrace_site_eV": -0.197, "nearest_neighbours_A": "1 Ir at 2.60, 1 Ir at 2.61", "distance_beyond_the_edge's_row_A": 2.6, "height_over_the_edge's_row_A": 0.37, "most_displaced_atom_of_the_slab": "Ir, by 0.05 Å", "adatom's_Bader_charge_e": -0.09, "adatom's_Hirshfeld_moment_muB": 0.0, "change_in_the_work_function_eV": -0.05, "adatom's_rough_share_of_the_motion_along_the_path": 0.99, "atoms_around_the_adatom_A": "Au 0.00 0.00 0.00; Ir 0.00 -2.48 -0.79; Ir 0.00 1.12 -2.36; Ir -1.37 -1.19 -2.70; Ir 1.37 -1.19 -2.70; Ir -2.72 -2.49 -0.81; Ir 2.72 -2.49 -0.81; Ir -2.72 1.13 -2.37; Ir 2.72 1.13 -2.37; Ir -1.36 3.41 -1.96; Ir 1.36 3.41 -1.96"}}, "clean_surface": {"work_function_eV": {"r²SCAN+rVV10": 5.41, "PBEsol": 5.41, "RPBE": 5.15}}, "free_atom": {"moment_muB": {"r²SCAN+rVV10": 1.0, "PBEsol": 1.0, "RPBE": 1.0}}, "notes_on_the_results": {"doubts": ["For the terrace site, saddle on the terrace, site at the brink, saddle of the descent by a hop, saddle along the step's foot and clean slab, the program warned in r²SCAN+rVV10 that it couldn't rule out a lower magnetic state."]}, "run_times": ["r²SCAN+rVV10 relaxation of a bulk metal in the DFT code (1 atoms): 12 s on 8 vCPUs (AMD EPYC).", "r²SCAN+rVV10 relaxation of a clean slab (96 atoms): 2,454 s on 16 vCPUs (AMD EPYC).", "search for sites and paths on the learned potential PET-MAD-S v1.6.0 (97 atoms): 318 s on 8 vCPUs (AMD EPYC).", "r²SCAN+rVV10 single points that steer the search in the DFT code, 4 runs (97 atoms): 575 to 924 s each on 16 vCPUs (AMD EPYC 9755, Intel Xeon).", "search for sites and paths on the learned potential PET-MAD-S v1.6.0, corrected to the DFT points so far, 7 runs (97 atoms): 242 to 560 s each on 8 vCPUs (AMD EPYC, Intel Xeon).", "r²SCAN+rVV10 points that settle a minimum, and its search for lower states, in the DFT code, 3 runs (97 atoms): 5,113 to 8,497 s each on 16 vCPUs (Intel Xeon).", "r²SCAN+rVV10 points that settle a saddle, and its search for lower states, in the DFT code, 3 runs (97 atoms): 4,271 to 7,524 s each on 16 vCPUs (AMD EPYC, Intel Xeon).", "r²SCAN+rVV10 single point of a clean slab, with the search for lower states, in the DFT code (96 atoms): 2,422 s on 16 vCPUs (AMD EPYC).", "r²SCAN+rVV10 states of a free atom in the DFT code (1 atoms): 41 s on 8 vCPUs (AMD EPYC).", "r²SCAN+rVV10 single points for the adatom's vibrations in the DFT code, 6 runs (97 atoms): 1,052 to 2,288 s each on 16 vCPUs (AMD EPYC 9755, Intel Xeon Platinum 8259CL).", "PBEsol relaxation of a bulk metal in the DFT code (1 atoms): 8 s on 8 vCPUs (AMD EPYC).", "PBEsol relaxation of a clean slab, 2 runs (96 atoms): 67 to 348 s each on 16 vCPUs (AMD EPYC).", "PBEsol single point of a clean slab, with the search for lower states, in the DFT code (96 atoms): 370 s on 16 vCPUs (AMD EPYC).", "PBEsol states of a free atom in the DFT code (1 atoms): 10 s on 8 vCPUs (AMD EPYC).", "PBEsol points that settle a minimum, and its search for lower states, in the DFT code, 3 runs (97 atoms): 328 to 487 s each on 16 vCPUs (AMD EPYC, Intel Xeon).", "PBEsol points that settle a saddle, and its search for lower states, in the DFT code, 3 runs (97 atoms): 542 to 623 s each on 16 vCPUs (AMD EPYC, Intel Xeon).", "PBEsol single points that steer the search in the DFT code, 2 runs (97 atoms): 328 to 385 s each on 16 vCPUs (Intel Xeon, Intel Xeon 6975P-C).", "RPBE relaxation of a bulk metal in the DFT code (1 atoms): 9 s on 8 vCPUs (AMD EPYC).", "RPBE relaxation of a clean slab, 2 runs (96 atoms): 52 to 372 s each on 16 vCPUs (AMD EPYC).", "RPBE single point of a clean slab, with the search for lower states, in the DFT code (96 atoms): 360 s on 16 vCPUs (AMD EPYC).", "RPBE states of a free atom in the DFT code (1 atoms): 9 s on 8 vCPUs (AMD EPYC).", "RPBE points that settle a minimum, and its search for lower states, in the DFT code, 3 runs (97 atoms): 491 to 1,351 s each on 16 vCPUs (Intel Xeon).", "RPBE points that settle a saddle, and its search for lower states, in the DFT code, 4 runs (97 atoms): 286 to 1,204 s each on 16 vCPUs (AMD EPYC, Intel Xeon).", "RPBE single points that steer the search in the DFT code, 2 runs (97 atoms): 324 to 409 s each on 16 vCPUs (AMD EPYC 9755, Intel Xeon 6975P-C)."]}